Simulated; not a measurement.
{"formula": "AgAlSe2", "space_group": "P-4m2", "property": "electric field gradients and quadrupole couplings", "method": {"name": "r²SCAN+rVV10", "program": "dft", "known_error": "In our tests on 74 crystals, 83 quadrupole couplings of various elements lay typically 10% from the measured ones, and within 25% four times in five, though small ones can be far off."}, "notes": ["The gradients are for atoms at rest. Vzz is the tensor's principal value of largest size. A coupling is the size of eQVzz/h, for the isotope's tabulated quadrupole moment Q (Stone, IAEA, INDC(NDS)-0833, 2021).", "The remaining notes are on the crystal's structure and ground state.", "r²SCAN+rVV10 puts Cu's and Ag's filled d levels too high, so such a compound's gap is typically 0.6 to 1.1 eV too narrow, and can close."], "values": {"sites": {"Ag": {"Vzz_1e21_V_per_m2": -6.41, "asymmetry": 0.0}, "Al": {"Vzz_1e21_V_per_m2": 0.56, "asymmetry": 0.0, "Vzz_axis": "along c", "isotope": "27Al", "quadrupole_coupling_size_MHz": 1.99, "highest_NQR_line_MHz": 0.596}, "Se": {"Vzz_1e21_V_per_m2": -16.8, "asymmetry": 0.47}}}, "structure": {"cell": {"a": 3.921, "c": 6.309}, "sites": [["Ag", "1a", 0, 0, 0], ["Al", "1c", 0.5, 0.5, 0.5], ["Se", "2g", 0, 0.5, 0.2788]], "relaxed_in": "r²SCAN+rVV10", "starting_structure": "a calculated one from the Alexandria database"}, "ground_state": {"method": "r²SCAN+rVV10", "program": "dft", "energy_above_hull_meV_per_atom": 36, "magnetic_order": "none"}, "notes_on_the_results": {"notes": ["By Löwdin's projections, Al's p orbital along the axis of Vzz holds 0.52 electrons, and the two across it 0.55 each on average. These counts move charge from anions to cations, so they compare only between sites with like neighbours, and to about 0.03 electron. In our tests an imbalance of under 0.2 electron followed the gradient poorly.", "The remaining notes are on the crystal's structure and ground state.", "The crystal lies 36 meV per atom above another structure of this formula, a measured one (COD 1509160) in space group I-42d."]}, "run_times": {"this_property": ["r²SCAN+rVV10 single point with electric field gradients (4 atoms, 384 k-points): 7 s on 4 vCPUs (AMD EPYC).", "r²SCAN+rVV10 single point (4 atoms, 384 k-points): 6 s on 4 vCPUs (AMD EPYC).", "Together these used 52 vCPU-seconds."]}}